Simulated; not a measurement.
{"formula": "NaAlP2S6", "space_group": "Fdd2", "property": "large polarons", "method": {"name": "r²SCAN, by Fröhlich's model and Feynman's solution of it, from the band masses, the Born charges and the vibrations at Γ", "program": "dft", "known_error": "In our tests on six simple semiconductors and halides, the electrons' coupling lay within 20% of the value that follows from measurements in five (listed by Devreese, arXiv:cond-mat/0004497) and was half of it in CuCl (whose measured phonon we took from memory), and holes, edges of d or f bands and compounds of Pb, Bi or Po weren't tested."}, "notes": ["Masses are in electron masses, at the polar phonons' energy from each band edge, and α is the Fröhlich coupling. The model leaves out short-range forces, which can trap a carrier whatever its α.", "Here k is in the reciprocal vectors of the cell that is given.", "The remaining notes are on the crystal's structure and ground state.", "The gap in r²SCAN is typically 20 to 30% too narrow, by our tests."], "structure": {"cell": {"a": 8.198, "b": 11.026, "c": 20.862}, "sites": [["Na", "8a", 0, 0, 0], ["Al", "8a", 0, 0, 0.3361], ["P", "16b", 0.1102, 0.4409, 0.6758], ["S", "16b", 0.0038, 0.2786, 0.8487], ["S", "16b", 0.03, 0.2392, 0.5099], ["S", "16b", 0.034, 0.267, 0.668]], "relaxed_in": "r²SCAN", "starting_structure": "a calculated one from the Materials Project"}, "values": {"electron_frohlich_coupling": 1.89, "electron_polaron_binding_meV": 78, "electron_polaron_mass_m_e": 1.4, "hole_frohlich_coupling": null, "hole_polaron_binding_meV": null, "hole_polaron_mass_m_e": null, "mean_longitudinal_polar_phonon_meV": 40}, "ground_state": {"method": "r²SCAN", "program": "dft", "energy_above_hull_meV_per_atom": 0, "magnetic_order": "none"}, "notes_on_the_results": {"notes": ["ε∞ is 4.25 and ε₀ is 6.98, and 1/ε∞ − 1/ε₀, as a mean over directions, is 0.0913. The longitudinal polar modes that screen most lie between 21 and 76 meV. One mean stands for them only roughly.", "Electrons, at Γ: the conductivity mass is 0.88, and α uses ⟨√m⟩² = 1.2. Summed over the polar modes, α is 1.89, and with a mean phonon of 40 meV the length √(ħ/2mω) is 8.9 Å. The polaron is bound by 77.8 meV, and its mass is 1.4. With the band's anisotropy, the coupling adds to the polaron's mass, to first order, as α = 2.56 would in a round band. By direction and band, the masses run from about 0.38 to 3.6 or more, so one mass stands for them only roughly.", "Holes, at a point near k = (0.45, 0.29, 0): the conductivity mass is 3.0, and α uses ⟨√m⟩² = 2.6. Summed over the polar modes, α is 2.80, and with a mean phonon of 40 meV the length √(ħ/2mω) is 6.0 Å. The polaron is bound by 117 meV, and its mass is 5.7. By direction and band, the masses run from about 1.5 to 5.4 or more, so one mass stands for them only roughly. So heavy a carrier, with so short a length, may really be a small polaron, which this model doesn't describe. The conductivity mass and the polaron's mass are unsure, since they depend on how the band is interpolated and averaged between the calculated directions. None of these numbers for the holes counts as a value, since in r²SCAN another valley at a point near k = (0, 0.9, 0), or a flat stretch of the band, lies within 0.05 eV of their edge, and the model leaves that out.", "Each band within 0.12 eV of an edge is calculated out to 0.4 Å⁻¹ from it, and interpolated smoothly between the calculated directions. The conductivity mass is from the carriers' mean squared speed in those bands, by Boltzmann's weights. Their kT is set to two fifths of the phonons' energy, so that a parabolic band's current would be carried at that energy.", "For the coupling and the range of masses, a band is taken as a parabola in each direction, which understates α and the polaron's mass where it flattens further out. Where it doesn't reach the phonons' energy, the parabola is fitted where it comes nearest to that, and is rough. In the coupling, a split-off band counts by its Boltzmann factor at 300 K, or is left out if it's over 0.04 eV away and flat in some direction. A polaron's mass is the conductivity mass times the factor that Feynman's whole solution gives for the ellipsoid that best fits its band."]}, "run_times": {"this_property": ["r²SCAN DFPT Γ-point phonons, permittivity and Born charges with their ground state (20 atoms, 24 k-points, further k-points of its own for the field's response): 5 s on one H100 GPU.", "r²SCAN single point with band energies, 3 runs (20 atoms, 24 k-points): from 14 s (bands at 22 k-points) to 50 s (bands at 196 k-points) on 16 vCPUs (Intel Xeon), summing to 91 s.", "r²SCAN single point with band energies, 2 runs (20 atoms, 24 k-points): 22 s (bands at 5 k-points) and 48 s (bands at 18 k-points) on 4 vCPUs (Intel Xeon).", "Together these used 29 vCPU-minutes and 5 s of an H100."]}}